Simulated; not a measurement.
{"formula": "SnGe2O4", "space_group": "P4_2/mbc", "property": "refractive index and optical absorption", "method": {"name": "r²SCAN by independent particles, moved to HSE06's gap, without excitons, local fields, phonons or spin–orbit coupling", "program": "dft", "known_error": "In our tests on 54 crystals with direct gaps over 1.2 eV, it missed the refractive index measured below the gap by 3% on average, while Abbe numbers were about a quarter too high, and absorption near the edge was often only half the measured."}, "notes": ["The onsets share the error of HSE06's gap. In our tests on 31 oxides and halides of Zn, Cd, Ga, In, Ge, Sn or Sb, HSE06's gap was nearly always narrower than the measured one, by 0.55 eV on average.", "The remaining notes are on the crystal's structure and ground state.", "The gap in r²SCAN is typically 20 to 30% too narrow, by our tests."], "structure": {"cell": {"a": 8.339, "c": 6.073}, "sites": [["Sn", "4d", 0, 0.5, 0.25], ["Ge", "8h", 0.1585, 0.1711, 0], ["O", "8g", 0.3236, 0.8236, 0.25], ["O", "8h", 0.1082, 0.6269, 0]], "relaxed_in": "r²SCAN", "starting_structure": "a guess, made by putting other elements into another crystal's structure, and relaxing or resizing it with learned potentials"}, "values": {"refractive_index_at_long_wavelengths": 2.1, "electronic_permittivity": 4.4, "refractive_index_at_589_nm": 2.19, "refractive_index_at_589_nm_by_polarisation": {"across c": 2.17, "along c": 2.23}, "birefringence_at_long_wavelengths": 0.061, "birefringence_at_589_nm": 0.052, "abbe_number": null, "onset_of_direct_absorption_at_1_per_μm_eV": 2.71, "onset_above_band_gap_eV": 0.08, "onset_of_direct_absorption_at_10_per_μm_eV": 4.11, "direct_absorption_at_589_nm_per_μm": 0, "efficiency_of_an_ideal_solar_cell_0.5_μm_thick_by_direct_absorption_percent": 7.9}, "ground_state": {"method": "r²SCAN", "program": "dft", "energy_above_hull_meV_per_atom": 142, "magnetic_order": "none"}, "notes_on_the_results": {"notes": ["Every transition is moved up by 0.59 eV, which makes the least direct gap 2.68 eV, as in HSE06. The band gap in HSE06 is 2.63 eV, and without phonons nothing is absorbed between the two.", "The transition across r²SCAN's least direct gap, at Γ, is allowed: its Kane energy 2|p|²/m is 1.75 eV, as a mean over polarisations (2.6 across c and 0.00 along c). That is summed over the 2 transitions within about 0.03 eV of the lowest.", "Some polarisation reaches 1 per μm at 2.70 eV, and at 3.65 eV all of them do, a spread of 0.95 eV. By axis, it is first reached at 2.70 eV across c and 3.65 eV along c.", "Up to 10 eV, the mean ε₂, smoothed, has peaks of 5.1 at 4.9 eV, 4.1 at 5.6 eV and 4.2 at 7.4 eV.", "The mean index rises by 0.0971 from 656 to 486 nm, for an Abbe number of 12.3, which doesn't count, since the crystal absorbs at or near those wavelengths.", "Sunlight (AM1.5G) offers 4.7 mA/cm² above the band gap of 2.63 eV, of which a film 500 nm thick on a mirror, with no reflection at its front, absorbs 3.7. With only the radiative loss of a perfect absorber with that gap, a film's efficiency would be 7.9%."]}, "run_times": {"this_property": ["HSE06 single point with band energies (28 atoms, 36 k-points, bands at 2 k-points): 52 s on 16 vCPUs (AMD EPYC).", "r²SCAN single point with independent-particle optics, 2 runs (28 atoms, 54 k-points): 35 s (1 k-point for the optics, 41 empty bands) and 13 min (88 empty bands) on 4 vCPUs (AMD EPYC).", "Together these used 67 vCPU-minutes."]}}